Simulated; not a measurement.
{"formula": "Sr3Ga2Ge2", "space_group": "C2/m", "property": "Bader charges", "method": {"name": "r²SCAN, with Bader's analysis of the density", "program": "our DFT code", "known_error": "In our tests on over 100 crystals, our DFT code's and VASP's mean charges of an element differed by 0.01 e in the median, and by about 0.3 e at most, in perchlorates, where our DFT code's match a calculation with all the electrons."}, "notes": ["Sites are numbered by element in the order of the structure's list, and are given only where an element's atoms differ by 0.05 e or more.", "A Bader charge is not an oxidation state: in a salt it's usually smaller, and in an alloy it also counts how the atoms share the space.", "Our own script averages the atoms' charges, and gives any maximum of the density on a bond between two like atoms of a non-metal or metalloid to those atoms.", "Electrons between the atoms, as in an electride, count as an atom's unless the density has a maximum there."], "caution": "The crystal's structure or ground state is in some doubt; see the notes after the results.", "structure": {"cell": {"a": 11.64, "b": 4.543, "c": 8.184, "beta": 116.08}, "sites": [["Sr", "2a", 0, 0, 0], ["Sr", "4i", 0.1799, 0, 0.6307], ["Ga", "4i", 0.3079, 0, 0.0661], ["Ge", "4i", 0.4801, 0, 0.6551]], "relaxed_in": "r²SCAN", "starting_structure": "a calculated one from the Alexandria database"}, "values": {"mean_charges_e": {"Sr": 1.34, "Ga": -0.7, "Ge": -1.31}, "charges_of_unlike_sites_e": {"Sr1": 1.38, "Sr2": 1.32}, "mean_basin_volumes_Å3": {"Sr": 21.3, "Ga": 28.2, "Ge": 37.0}}, "ground_state": {"method": "r²SCAN", "program": "our DFT code", "energy_above_hull_meV_per_atom": 75, "magnetic_order": "none"}, "notes_on_the_results": {"notes": ["The remaining notes are on the crystal's structure and ground state.", "The crystal lies 75 meV per atom above another structure of this formula, one built by analogy with a form of Sr₃Al₂Ge₂, in space group Immm."]}, "run_times": {"this_property": ["Our DFT code, r²SCAN single point with Bader charges (7 atoms, 480 k-points): 13 s on 16 vCPUs (AMD EPYC)."]}}